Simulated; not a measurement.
{"formula": "MnNiGa2", "space_group": "P4/mmm", "property": "orbital make-up of the electronic states", "method": {"name": "r²SCAN, with Löwdin's projections of the states", "program": "our DFT code", "known_error": "In our tests on 61 crystals, our DFT code and VASP agreed within 0.05 eV on a centre and 1 point on a share nine times in ten, but another choice of orbitals often changes a share by 10 to 60% of itself, and typically moves a centre by 0.1 eV, or by 0.3 for an early metal's d and 0.7 for a metal's p."}, "notes": ["Our DFT code projects the states on free atoms' orbitals, made orthogonal by Löwdin's method, and our own script averages over energy, so counts and shares are approximate.", "A shell's centre is the mean energy of the middle 80% of its filled states, over all its element's atoms, and its marks are the means around their 10% and 90% points. Its count includes its share of the bonds, so a formally empty shell has one too.", "Energies are from the Fermi level, and states are counted down to −12 eV, or −17 for Ga 4s and Ga 4p. A shell may have gaps between its marks, so its centre is a mean and needn't be a level. Weight in a distant band can pull a mark far out, and the centre too.", "Densities of states are of both spins, and are converged to about 5%, except beside narrow peaks and in dips. Those at the Fermi level are averaged over about 0.1 eV, so beside a steep edge they take in its tail.", "The rest of the states lies in shells that aren't named, such as most elements' outer s, or in no orbital, as between the atoms. Most metals' empty p shells aren't projected on, so their neighbours' counts and shares take in part of that weight.", "The remaining notes are on the crystal's structure and ground state.", "r²SCAN can give a metal moments that are too large, or that the real one lacks, and can choose the wrong order."], "values": {"filled_shells": {"Mn 3d": {"electrons_per_atom": 5.8, "centre_eV": -2.51, "lower_mark_eV": -4.4, "upper_mark_eV": -0.7}, "Ni 3d": {"electrons_per_atom": 8.9, "centre_eV": -2.19, "lower_mark_eV": -3.9, "upper_mark_eV": -1.0}, "Ga 4s": {"electrons_per_atom": 1.1, "centre_eV": -7.62, "lower_mark_eV": -10.7, "upper_mark_eV": -3.5}, "Ga 4p": {"electrons_per_atom": 2.5, "centre_eV": -4.4, "lower_mark_eV": -9.0, "upper_mark_eV": -1.1}}, "states_at_the_fermi_level_per_eV_per_atom": 0.44, "mean_states_per_eV_per_atom_in_ranges_from_the_fermi_level": {"−1.5 to 0 eV": 0.62, "−0.3 to 0 eV": 0.51, "0 to 0.3 eV": 0.4, "0 to 1.5 eV": 0.34}, "shares_at_the_fermi_level_percent": {"Mn 3d": 34, "Ni 3d": 30, "Ga 4p": 25, "Ga 4s": 4, "the rest": 6}, "states_at_the_fermi_level_per_eV_per_atom_of_its_element": {"Mn 3d": 0.6, "Ni 3d": 0.53, "Ga 4s": 0.033, "Ga 4p": 0.22}}, "structure": {"cell": {"a": 2.775, "c": 6.706}, "sites": [["Mn", "1a", 0, 0, 0], ["Ni", "1b", 0, 0, 0.5], ["Ga", "2h", 0.5, 0.5, 0.2693]], "relaxed_in": "r²SCAN", "starting_structure": "a calculated one from the Alexandria database"}, "ground_state": {"method": "r²SCAN", "program": "our DFT code", "energy_above_hull_meV_per_atom": 62, "magnetic_order": "ferromagnetic"}, "notes_on_the_results": {"notes": ["Within 1.5 eV of the Fermi level the density of states, per eV and atom and averaged over about 0.1 eV, is highest (1.08) at the lower end of that range. Within 1.5 eV of the Fermi level it is lowest (0.28) at +1.10 eV."]}, "run_times": {"this_property": ["Our DFT code, r²SCAN single point with density of states (4 atoms, 1,014 k-points, 5,760-point k-mesh for the density of states, spin-polarised): 70 s on 4 vCPUs (AMD EPYC)."]}}